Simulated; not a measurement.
{"formula": "AlRhIrO6", "space_group": "P-31c", "property": "magnetocrystalline anisotropy and orbital moments", "method": {"name": "r²SCAN with spin–orbit coupling, by second variation with a local stand-in for r²SCAN's exchange–correlation kernel in the spins' response", "program": "dft", "known_error": "On 20 ferromagnetic metals in our tests, given their measured structures and orders, it had the measured easy direction for 15 and the anisotropy constant within a factor of two for 10, but another order can reverse its sign."}, "notes": ["These values belong to the calculated collinear order, which may well not be the real one, and another order would have others.", "The finest k-mesh has 2,560 points, with 104 empty bands and a smearing of 0.1 eV.", "The remaining notes are on the crystal's structure and ground state.", "Without a U, r²SCAN can turn an insulating oxide or halide with moments into a metal.", "The magnetic orders were compared without spin–orbit coupling, which is strong on Rh and Ir, and can change which is lowest.", "r²SCAN can give a metal moments that are too large, or that the real one lacks, and can choose the wrong order."], "structure": {"cell": {"a": 4.934, "c": 8.393}, "sites": [["Al", "2c", "1/3", "2/3", 0.25], ["Rh", "2b", 0, 0, 0], ["Ir", "2d", "2/3", "1/3", 0.25], ["O", "12i", 0.0118, 0.3482, 0.1292]], "relaxed_in": "r²SCAN", "starting_structure": "a calculated one from the Alexandria database"}, "values": {"anisotropy_constant_MJ_per_m3": null}, "ground_state": {"method": "r²SCAN", "program": "dft", "energy_above_hull_meV_per_atom": 94, "magnetic_order": "ferromagnetic"}, "notes_on_the_results": {"notes": ["None of the figures below is given as a value, since it is an oxide or a halide that comes out as a metal, which is often false and then spoils the anisotropy.", "Spin–orbit coupling is added to the collinear state by second variation. In r²SCAN the spin moments within atomic spheres are Rh 0.40, Ir 0.72, O 0.21 μB. The net spin moment gives μ₀M = 0.38 T. The magnetic atoms are taken to be those of Rh and Ir.", "The easy axis comes out as c. Spins at right angles to it, along [1 −1 0], cost 9.13 meV per magnetic atom more, so K = 33.05 MJ/m³, to within about 0.37 from the k-points and their smearing.", "Orbital moments within atomic spheres, in second variation, with the spins along c and then along [1 −1 0], and positive where parallel to the atom's spin: Rh 0.036 and 0.047; Ir 0.039 and 0.044; O 0.009 and 0.012 μB."]}, "run_times": {"this_property": ["r²SCAN single point with force-theorem magnetic anisotropy, 2 runs (18 atoms, 320 k-points, spin-polarised): 35 s and 2.9 min (2,560-point k-mesh for the non-self-consistent bands) on 16 vCPUs (Intel Xeon).", "pymatgen, Ewald sums of magnetic dipoles: 1 s on 4 vCPUs (AMD EPYC).", "Together these used 56 vCPU-minutes."]}}